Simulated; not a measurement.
{"reaction": "SiMe3(NEt2) → SiMe3 + NEt2", "what": "Loss of NEt2 from (diethylamino)trimethylsilane as a radical, in the gas", "ligands": {"Me": "methyl", "NEt2": "diethylamido"}, "about": "Each species is calculated as one uncharged molecule in vacuum, in its lowest form found, whatever its form in a real solid, liquid or vapour. Molecules are chosen to fill series, and some have never been made.", "series": ["Loss of NEt2 from MMe3(NEt2) as a radical, in the gas", "Loss of X from SiMe3X as a radical, in the gas", "Loss of NEt2 from Si(NEt2)Z3 as a radical, in the gas"], "method": {"program": "The DFT code, in Gaussian basis sets, with all electrons and scalar relativity (X2C).", "structures": "Shapes, conformers and spins were searched with the learned potential OrbMol-v2. The lowest few of each spin were then relaxed in PBE0-D3(BJ), which also gave the harmonic vibrations. That used x2c-TZVPPall on C and H, and the energies' basis on other atoms.", "energies": "Single points on those structures, each with a search for lower electronic states, in x2c-TZVPPall (quadruple zeta from K on) with added diffuse functions, and with no counterpoise correction. Open shells are unrestricted, and so is a singlet where that lowers it. Each species has the spin that is lowest in ωB97M-V, which is the main method. ωB97M(2) is a double hybrid.", "CCSD(T)": "On restricted Hartree–Fock orbitals, in x2c-TZVPPall, plus MP2's change on going to x2c-QZVPPall with added diffuse functions. Hf to Hg instead have cc-pwCVTZ-PP and cc-pwCVQZ-PP, with core potentials. The valence is correlated, with any shells just under it, and the rest is frozen. It isn't extrapolated to a complete basis.", "thermal_terms": "An ideal gas at 1 bar, of rigid rotors with PBE0-D3(BJ)'s unscaled harmonic vibrations. The entropy of modes under about 100 cm⁻¹ is damped by Grimme's formula. Only one conformer counts, so entropies and free energies of floppy molecules are rough. All the methods share these terms, and the spin–orbit shift.", "charges_and_bond_orders": "Intrinsic charges and spin populations come from the DFT code's own form of intrinsic atomic orbitals, and bond orders are Wiberg–Mayer indices in similar orbitals.", "spin_orbit_coupling": "Only degenerate radicals' first-order lowering is counted, from their PBE0 orbitals, or for a free atom from the DFT code's built-in PBE atom."}, "check_against_measurements": "This reaction counts as unchecked, as the check had too few cases like it. On 36 measured main-group bond enthalpies (nearly all to H, halogens or alkyls, and none of them to Ga or In), ωB97M-V is off by a mean of 10 kJ/mol (3.1%), and passes the marks that were set beforehand.", "check_of_the_search": "Of 139 random reactions that were searched again, with 2.5 times the effort and other random starts, 0 of 263 species and 2 of 32 saddles came out over 4 kJ/mol lower. The largest fall in a barrier was 41 kJ/mol (13%). The reaction enthalpies moved by a mean of 0.1 kJ/mol (0.04%). That leaves out 1 whose repeat hadn't ended.", "products_less_reactants": {"enthalpy_at_298_K_kJ_per_mol": {"ωB97M-V": 399.6, "PBE0-D3(BJ)": 369.8, "r²SCAN-D4": 355.6, "ωB97M(2)": 399.8, "CCSD(T)": 396.8}, "agreement": "The 5 values agree on its sign. They span 44 kJ/mol, or 11% of ωB97M-V's.", "its_parts_kJ_per_mol": {"ωB97M-V electronic energy": 414.0, "spin–orbit shift": 0.0, "PBE0-D3(BJ) zero-point energy": -16.9, "heating to 298 K": 2.5}, "PBE0-D3(BJ)_entropy_at_298_K_J_per_mol_K": 189, "ωB97M-V_Gibbs_energy_at_1_bar_kJ_per_mol": {"298 K": 343, "500 K": 304, "700 K": 265}, "D3(BJ)_dispersion's_part_of_PBE0's_value_kJ_per_mol": 22.6}, "the_broken_bond_in_PBE0-D3(BJ)": {"ligand": "NEt2", "distances_Å": {"Si–N": 1.729}, "bond_order": 0.85, "relaxed_force_constant_N_per_m": 401, "ligand's_intrinsic_charge_e": -0.35, "ligand's_Bader_charge_e": -0.79, "electronic_energy_to_part_the_unrelaxed_fragments_kJ_per_mol": 400, "their_relaxation_afterwards_kJ_per_mol": {"the rest": -1, "the ligand": -16}}, "ceilings_on_the_rate": {"method": "A rough ceiling, as no path was searched: the equilibrium constant, times the rate at which the two products would rejoin if every collision of hard spheres 5 Å across did so, and at most kT/h. A barrier to rejoining, a change of spin or the need to line up makes the real rate lower, perhaps by powers of ten. It's the forward rate alone, in the high-pressure limit, so a small molecule at a reactor's pressure can be far slower, and a surface far faster. The rates aren't checked against measurements, and an error of 10 kJ/mol changes one 8-fold at 300 °C. The methods share their entropies, whose error can be tenfold too, and isn't in the spread.", "200 °C": {"log10_of_the_rate_per_s": {"ωB97M-V": -24.3, "PBE0-D3(BJ)": -21.0, "r²SCAN-D4": -19.5, "ωB97M(2)": -24.4, "CCSD(T)": -24.0}, "spread_across_methods_in_powers_of_ten": 4.9, "in_ωB97M-V": {"set_by": "the products' parting", "ΔH_kJ_per_mol": 398, "log10_of_the_prefactor_of_exp(−ΔH/RT)_per_s": 19.6}}, "300 °C": {"log10_of_the_rate_per_s": {"ωB97M-V": -16.7, "PBE0-D3(BJ)": -13.9, "r²SCAN-D4": -12.6, "ωB97M(2)": -16.7, "CCSD(T)": -16.4}, "spread_across_methods_in_powers_of_ten": 4.0, "in_ωB97M-V": {"set_by": "the products' parting", "ΔH_kJ_per_mol": 397, "log10_of_the_prefactor_of_exp(−ΔH/RT)_per_s": 19.6}}, "400 °C": {"log10_of_the_rate_per_s": {"ωB97M-V": -11.3, "PBE0-D3(BJ)": -9.0, "r²SCAN-D4": -7.9, "ωB97M(2)": -11.3, "CCSD(T)": -11.0}, "spread_across_methods_in_powers_of_ten": 3.4, "in_ωB97M-V": {"set_by": "the products' parting", "ΔH_kJ_per_mol": 396, "log10_of_the_prefactor_of_exp(−ΔH/RT)_per_s": 19.5}}}, "species": [{"species": "SiMe3(NEt2)", "name": "(diethylamino)trimethylsilane", "formula": "C7H19NSi", "spin": "singlet", "starts_relaxed": {"by the learned potential": 36, "by DFT, until clearly higher": 3}, "in_PBE0-D3(BJ)": {"bonds_to_the_centre": [{"ligand": "Me", "count": 3, "distances_Å": {"Si–C": 1.878}, "bond_order": 0.84, "relaxed_force_constant_N_per_m": 275, "ligand's_intrinsic_charge_e": -0.32}, {"ligand": "NEt2", "count": 1, "distances_Å": {"Si–N": 1.729}, "bond_order": 0.85, "relaxed_force_constant_N_per_m": 401, "ligand's_intrinsic_charge_e": -0.35}], "angles_degrees": {"C–Si–C": [108, 109, 110], "C–Si–N": [109, 112]}, "centre's_charge_e": {"intrinsic": 1.28, "Bader": 2.94}, "dipole_moment_D": 0.32, "highest_filled_level_eV": -5.93, "orbital_gap_eV": 5.69, "zero_point_energy_kJ_per_mol": 656.9, "entropy_at_298_K_J_per_mol_K": 484, "strongest_harmonic_infrared_bands_[cm⁻¹,km/mol]": [[852, 158], [862, 114], [1224, 86], [1270, 104], [3120, 133]], "atoms_Å": "Si 0.000 0.000 0.000; C -1.567 -0.393 -0.958; H -1.468 -0.116 -2.010; H -2.422 0.154 -0.552; H -1.801 -1.460 -0.919; C 1.383 -1.047 -0.708; H 1.594 -0.787 -1.748; H 2.304 -0.913 -0.137; H 1.117 -2.107 -0.684; C -0.265 -0.419 1.804; H 0.626 -0.212 2.400; H -0.492 -1.484 1.901; H -1.101 0.134 2.236; C 2.299 2.632 -1.448; C 0.838 2.213 -1.400; N 0.438 1.669 -0.117; C 0.115 2.653 0.892; C -1.288 3.236 0.775; H 2.551 3.064 -2.420; H 2.521 3.380 -0.684; H 2.948 1.773 -1.272; H 0.201 3.066 -1.668; H 0.658 1.465 -2.179; H 0.235 2.204 1.881; H 0.849 3.466 0.848; H -1.451 3.683 -0.207; H -2.042 2.458 0.915; H -1.456 4.010 1.528"}}, {"species": "SiMe3", "name": "trimethylsilicon", "formula": "C3H9Si", "spin": "doublet", "⟨S²⟩_in_ωB97M-V": 0.751, "starts_relaxed": {"by the learned potential": 16, "by DFT, until clearly higher": 1}, "in_PBE0-D3(BJ)": {"bonds_to_the_centre": [{"ligand": "Me", "count": 3, "distances_Å": {"Si–C": 1.879}, "bond_order": 0.93, "relaxed_force_constant_N_per_m": 273, "ligand's_intrinsic_charge_e": -0.28}], "angles_degrees": {"C–Si–C": [110]}, "centre's_charge_e": {"intrinsic": 0.85, "Bader": 2.1}, "centre's_intrinsic_spin_population": 0.89, "dipole_moment_D": 0.73, "highest_filled_level_eV": -5.2, "orbital_gap_eV": 3.71, "zero_point_energy_kJ_per_mol": 287.4, "entropy_at_298_K_J_per_mol_K": 337, "strongest_harmonic_infrared_bands_[cm⁻¹,km/mol]": [[725, 30], [860, 192], [1261, 46], [3029, 30], [3112, 22]], "atoms_Å": "Si 0.000 0.000 0.000; C 0.054 0.152 1.872; H -0.564 -0.611 2.349; H 1.072 0.048 2.250; H -0.323 1.133 2.182; C 1.090 1.308 -0.794; H 0.731 2.309 -0.529; H 1.080 1.225 -1.882; H 2.124 1.222 -0.457; C -1.767 0.159 -0.618; H -2.412 -0.603 -0.177; H -2.173 1.140 -0.350; H -1.819 0.059 -1.704"}}, {"species": "NEt2", "name": "diethylaminyl radical", "formula": "C4H10N", "smiles": "CC[N]CC", "spin": "doublet", "⟨S²⟩_in_ωB97M-V": 0.754}], "run_times": ["search over shapes, conformers and spins, with the learned potential OrbMol-v2, 3 runs (13 to 28 atoms): 18 to 63 s each on 4 vCPUs (AMD EPYC, Intel Xeon).", "PBE0-D3(BJ) relaxations and vibrations, in the DFT code (28 atoms): 122 s on 8 vCPUs (AMD EPYC).", "single points in four functionals, with PBE0's charges and bond orders, in the DFT code (28 atoms): 122 s on 8 vCPUs (AMD EPYC).", "PBE0-D3(BJ) relaxations and vibrations, in the DFT code, 2 runs (13 to 15 atoms): 30 to 48 s each on 4 vCPUs (AMD EPYC).", "single points in four functionals, with PBE0's charges and bond orders, in the DFT code, 2 runs (13 to 15 atoms): 47 to 64 s each on 4 vCPUs (AMD EPYC).", "CCSD(T) in a triple-zeta basis, and MP2 in a quadruple-zeta one, in the DFT code (28 atoms): 23 s on one H200.", "CCSD(T) in a triple-zeta basis, and MP2 in a quadruple-zeta one, in the DFT code, 2 runs (13 to 15 atoms): 43 to 129 s each on 16 vCPUs (AMD EPYC).", "PBE0-D3(BJ) single points of the two unrelaxed fragments, in the DFT code (13 atoms): 5 s on 8 vCPUs (AMD EPYC)."]}